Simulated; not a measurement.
{"formula": "BaRuGe", "space_group": "P4/nmm", "property": "electric field gradients and quadrupole couplings", "method": {"name": "r²SCAN+rVV10", "program": "dft", "known_error": "In our tests on 74 crystals, 83 quadrupole couplings of various elements lay typically 10% from the measured ones, and within 25% four times in five, though small ones can be far off."}, "notes": ["The gradients are for atoms at rest. Vzz is the tensor's principal value of largest size. A coupling is the size of eQVzz/h, for the isotope's tabulated quadrupole moment Q (Stone, IAEA, INDC(NDS)-0833, 2021)."], "caution": "Some of these results are doubtful; see the notes after them.", "values": {"sites": {"Ba": {"Vzz_1e21_V_per_m2": -1.16, "asymmetry": 0.0, "Vzz_axis": "along c (towards a neighbouring Ge)", "isotope": "137Ba", "quadrupole_coupling_size_MHz": 6.62, "highest_NQR_line_MHz": 3.31}, "Ru": {"Vzz_1e21_V_per_m2": 7.47, "asymmetry": 0.0, "isotope": "101Ru", "quadrupole_coupling_size_MHz": 83.1, "highest_NQR_line_MHz": 24.9}, "Ge": {"Vzz_1e21_V_per_m2": -0.08, "asymmetry": 0.0, "isotope": "73Ge", "quadrupole_coupling_size_MHz": 0.373, "highest_NQR_line_MHz": 0.062}}}, "structure": {"origin_choice": 2, "cell": {"a": 4.418, "c": 7.763}, "sites": [["Ba", "2c", 0.25, 0.25, 0.3092], ["Ru", "2a", 0.75, 0.25, 0], ["Ge", "2c", 0.25, 0.25, 0.8533]], "relaxed_in": "r²SCAN+rVV10", "starting_structure": "a calculated one from the Open Quantum Materials Database"}, "ground_state": {"method": "r²SCAN+rVV10", "program": "dft", "energy_above_hull_meV_per_atom": 12, "magnetic_order": "none"}, "notes_on_the_results": {"notes": ["At Ru and Ge, a coarser mesh of k-points may change the gradient by up to a quarter, or by 0.04 × 10²¹ V/m² where it is small."]}, "run_times": {"this_property": ["r²SCAN+rVV10 single point with electric field gradients (6 atoms, 2,700 k-points): 14 s on 16 vCPUs (AMD EPYC).", "r²SCAN+rVV10 single point with electric field gradients (6 atoms, 1,210 k-points): 20 s on 4 vCPUs (AMD EPYC).", "Together these used 5.1 vCPU-minutes."]}}